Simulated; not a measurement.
{"formula": "Hg2ZnBr6", "space_group": "C2/c", "property": "electric field gradients and quadrupole couplings", "method": {"name": "r²SCAN+rVV10", "program": "dft", "known_error": "These runs use's own PAW data, which differ from the ground state's."}, "notes": ["The gradients are for atoms at rest. Vzz is the tensor's principal value of largest size. A coupling is the size of eQVzz/h, for the isotope's tabulated quadrupole moment Q (Stone, IAEA, INDC(NDS)-0833, 2021). A site's number counts its element's sites in the structure's order.", "Spin–orbit coupling is left out, which can move the gradients at and beside Hg. In our tests it moved some heavy elements' by next to nothing, and Bi's in Bi₂Se₃ by over half.", "We haven't compared a gradient at Hg with measurement, so the known error doesn't cover it.", "The remaining notes are on the crystal's structure and ground state.", "The gap of a halide in r²SCAN+rVV10 is typically 25 to 35% too narrow, by our tests."], "caution": "Some of these results are doubtful; see the notes after them.", "values": {"sites": {"Hg": {"Vzz_1e21_V_per_m2": -30.0, "asymmetry": 0.39, "Vzz_axis": "towards a neighbouring Br", "isotope": "201Hg", "quadrupole_coupling_size_MHz": 281, "highest_NQR_line_MHz": 144}, "Zn": {"Vzz_1e21_V_per_m2": -4.61, "asymmetry": 0.44, "isotope": "67Zn", "quadrupole_coupling_size_MHz": 13.6, "highest_NQR_line_MHz": 3.94}, "Br1": {"Vzz_1e21_V_per_m2": -30.7, "asymmetry": 0.76, "isotope": "79Br", "quadrupole_coupling_size_MHz": 229, "highest_NQR_line_MHz": 125}, "Br2": {"Vzz_1e21_V_per_m2": -21.0, "asymmetry": 0.88, "isotope": "79Br", "quadrupole_coupling_size_MHz": 157, "highest_NQR_line_MHz": 88.1}, "Br3": {"Vzz_1e21_V_per_m2": 36.6, "asymmetry": 0.75, "isotope": "79Br", "quadrupole_coupling_size_MHz": 273, "highest_NQR_line_MHz": 149}}}, "structure": {"cell": {"a": 14.6, "b": 13.881, "c": 6.42, "beta": 121.02}, "sites": [["Hg", "8f", 0.2151, 0.0926, 0.442], ["Zn", "4e", 0, 0.3195, 0.25], ["Br", "8f", 0.1206, 0.4171, 0.6103], ["Br", "8f", 0.116, 0.2501, 0.1339], ["Br", "8f", 0.124, 0.0835, 0.6863]], "relaxed_in": "r²SCAN+rVV10", "starting_structure": "a calculated one from the Alexandria database"}, "ground_state": {"method": "r²SCAN+rVV10", "program": "dft", "energy_above_hull_meV_per_atom": 34, "magnetic_order": "none"}, "notes_on_the_results": {"notes": ["Where the asymmetry is near 1, Vzz's sign and axis say little.", "The remaining notes are on the crystal's structure and ground state.", "The crystal's relaxation moved far from the starting structure."]}, "run_times": {"this_property": ["r²SCAN+rVV10 single point with electric field gradients (18 atoms, 81 k-points): 50 s on 4 vCPUs (Intel Xeon)."]}}